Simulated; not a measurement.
{"formula": "Bi3SnO7", "space_group": "C222_1", "property": "surface energy and band edges", "of": {"face": "(0 1 1)", "terminations": ["O, with 3 O at 0.34 Å beneath it as cut", "2 O, with 2 O at 0.87 Å beneath it as cut"]}, "method": {"name": "r²SCAN on a slab", "program": "dft"}, "notes": ["The cut parts a slightly buckled plane of atoms, and a face that ends in the whole plane can have very different values.", "The cut breaks 13.6 Bi–O (2.22 to 2.67 Å) and 2.9 Sn–O (2.04 to 2.06 Å) bonds per nm², for the two new faces together.", "The slab's two sides differ, so its energy and stress are their means, and any pair of numbers is in the order of the terminations.", "The slab is bare and stoichiometric. A learned potential (PET-OMat) chose its cut and starting positions, from which r²SCAN relaxed it, with its middle held.", "The values leave out spin–orbit coupling.", "The remaining notes are on the crystal's structure and ground state.", "The ground state's band edges weren't searched for again with spin–orbit coupling, so its gap with that may be too wide. The ground state's two gaps alone don't show whether spin–orbit coupling has inverted the bands.", "r²SCAN can choose the wrong magnetic order, or give one to a crystal that really has none."], "caution": "Some of these results are doubtful; see the notes after them.", "structure": {"cell": {"a": 7.804, "b": 10.763, "c": 7.667}, "sites": [["Bi", "4a", 0.0431, 0, 0], ["Bi", "8c", 0.2349, 0.2626, 0.7618], ["Sn", "4a", 0.5036, 0, 0], ["O", "4b", 0, 0.1378, 0.25], ["O", "4b", 0, 0.5693, 0.25], ["O", "4b", 0, 0.8549, 0.25], ["O", "8c", 0.1803, 0.3633, 0.0435], ["O", "8c", 0.2105, 0.3835, 0.4583]], "relaxed_in": "r²SCAN", "starting_structure": "a calculated one from the Alexandria database", "slab": {"atoms": 132, "thickness_A": 18.7, "surface_cell": {"a": 7.8, "b": 13.21, "gamma": 90.0}}}, "values": {"mean_surface_energy_J_per_m2": null, "ionisation_energy_eV": null, "electron_affinity_eV": null}, "ground_state": {"method": "r²SCAN", "program": "dft", "energy_above_hull_meV_per_atom": 67, "magnetic_order": "antiferromagnetic"}, "notes_on_the_results": {"notes": ["More than 3.5 Å below the face, neighbouring atoms move 0.8 Å against each other as the slab relaxes, so it may no longer be a piece of this crystal. So its figures are unreliable, and none is given as a value.", "The remaining notes are on the crystal's structure and ground state.", "In r²SCAN, a gap as narrow as this crystal's is often half the real one, or less.", "By the formula's charges, its Bi has a partly filled s shell, so in the real crystal those ions may split into two valences, and have no moments. In our tests the lowest forms of BaBiO₃, SrBiO₃ and BiO₂ had two Bi sites and no moments."], "on_the_method": {"known_error": "None applies, since it gives no value."}}, "run_times": {"this_property": ["The learned potential PET-OMat, first guess at the structure, which DFT may not use (44 atoms): 14 s on 4 vCPUs (AMD EPYC).", "The learned potential PET-OMat, screening and relaxations of candidate slabs, 6 runs: from 7 s (at most 96 atoms) to 10 min (at most 200 atoms, 8 faces) on 16 vCPUs, summing to 27 min.", "r²SCAN single point, 7 runs (spin-polarised, cell with vacuum): from 28 min (88 atoms, 35 k-points) to 4.9 h (220 atoms, 9 k-points) on 32 vCPUs (AMD EPYC), summing to 11 h.", "r²SCAN single point, 7 runs (spin-polarised): from 1.7 min (44 atoms, 60 k-points) to 45 min (88 atoms, 35 k-points, cell with vacuum) on 16 vCPUs, summing to 90 min.", "r²SCAN relaxation in a fixed cell, 6 runs (spin-polarised, cell with vacuum): from 53 min (88 atoms, 15 k-points, 4 steps) to 11 h (132 atoms, 15 k-points, 15 steps) on 16 vCPUs, summing to 18 h.", "r²SCAN relaxation in a fixed cell, 2 runs (spin-polarised, cell with vacuum): 3.7 h (88 atoms, 9 k-points, 12 steps) and 7.3 h (132 atoms, 15 k-points, 28 steps) on 32 vCPUs (AMD EPYC).", "r²SCAN single point with band energies, 2 runs (132 atoms, 35 k-points, spin-polarised, cell with vacuum): 72 min (bands at 14 k-points) and 2.2 h (bands at 17 k-points) on 32 vCPUs.", "r²SCAN single point with band energies, 2 runs (44 atoms, bands at 1 k-point, spin-polarised): 41 s (18 k-points) and 45 s (32 k-points) on 16 vCPUs (AMD EPYC).", "r²SCAN relaxation in a fixed cell, with its SCF unconverged (88 atoms, 9 k-points, spin-polarised, cell with vacuum): 30 min on 16 vCPUs (AMD EPYC).", "r²SCAN single point, with its SCF unconverged (220 atoms, 9 k-points, spin-polarised, cell with vacuum): 2.9 h on 32 vCPUs (AMD EPYC).", "r²SCAN single point, out of memory (220 atoms, 9 k-points, spin-polarised, cell with vacuum): 3 s on 32 vCPUs (AMD EPYC).", "r²SCAN single point, out of memory (220 atoms, 25 k-points, spin-polarised, cell with vacuum): 12 s on 16 vCPUs (AMD EPYC).", "r²SCAN relaxation in a fixed cell, unfinished (132 atoms, 6 k-points, spin-polarised, cell with vacuum): 7.2 h on 16 vCPUs (AMD EPYC).", "HSE06 single point with band energies, 2 runs (44 atoms, 18 k-points, spin-polarised): 7.4 min (bands at 3 k-points) and 22 min (bands at 7 k-points) on 32 vCPUs (AMD EPYC).", "Together these used 1345 vCPU-hours.", "These runs were for 6 cuts of its faces together."]}}